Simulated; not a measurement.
{"formula": "Hf2TlC", "space_group": "P6_3/mmc", "property": "phonon-limited electrical resistivity", "method": {"name": "Harmonic phonons and their coupling to the electrons by linear response in PBEsol, with spin–orbit coupling, and then the Boltzmann equation, whose result our own script scales to the converged plasma energy", "program": "dft", "known_error": "In our tests on 16 heavy metals it gave 0.6 to 1.3 times the measured resistivities, and typically 0.85 times."}, "notes": ["The mesh of phonons stands for a supercell 13 Å wide. The electrons' smearing of 0.4 eV, with which the phonons were calculated, can hide a weak charge-density wave. For the sums over the Fermi surface, the phonons and their coupling were interpolated onto a much denser mesh.", "The resistivity that is given without an axis is the inverse of the conductivity's mean over directions, the mean free path is a mean too, and the plasma energy a root mean square.", "The wire is a square one along the best of three directions at right angles, whose walls scatter every electron diffusely. Wires in other directions may differ: in our two tests on cubic metals, they gave up to 7% more in NiAl, and about twice as much in ReO₃.", "In our tests on 19 superconductors, which were without spin–orbit coupling, λ in PBEsol missed the value inferred from experiment by a factor of 1.4 on average.", "It's in PBEsol since we don't run r²SCAN's linear response with spin–orbit coupling."], "caution": "Some of these results are doubtful; see the notes after them.", "structure": {"cell": {"a": 3.334, "c": 14.75}, "sites": [["Hf", "4f", "1/3", "2/3", 0.5818], ["Tl", "2c", "1/3", "2/3", 0.25], ["C", "2a", 0, 0, 0]], "relaxed_in": "r²SCAN", "starting_structure": "a calculated one from the Materials Project"}, "values": {"resistivity_300K_microohm_cm": 12, "resistivity_by_axis_300K_microohm_cm": {"a": 8.8, "c": 70}, "resistivity_rise_300K_percent_per_K": 0.38, "resistivity_77K_microohm_cm": 2.0, "resistivity_of_8nm_wire_along_best_of_three_axes_300K_microohm_cm": 19, "current_weighted_mean_free_path_300K_nm": 18, "drude_lifetime_300K_fs": 26, "electronic_thermal_conductivity_by_wiedemann_franz_300K_W_per_m_K": 59, "plasma_energy_eV": 3.9, "plasma_energy_by_axis_eV": {"a": 4.7, "c": 1.6}, "root_mean_square_fermi_speed_1e6_m_per_s": 0.66, "states_of_both_spins_at_fermi_level_per_eV_per_atom": 0.23, "electron_phonon_coupling_lambda": 0.15, "transport_electron_phonon_coupling": 0.17, "phonon_energy_below_which_half_of_the_transport_coupling_lies_meV": 16, "phonon_energy_below_which_half_of_the_resistivity_at_77K_lies_meV": 12}, "ground_state": {"method": "r²SCAN", "program": "dft", "energy_above_hull_meV_per_atom": 0, "magnetic_order": "none"}, "notes_on_the_results": {"notes": ["The values aren't for the structure given, but for the one to which it relaxes again in PBEsol without spin–orbit coupling, where its volume is 2.0% smaller.", "In μΩ cm, the resistivity is 1207 times the transport coupling, λ_tr, over the square of the plasma energy in eV, times 0.91 for how fully 300 K excites the phonons, and times 1.02 for the rest: the current favours the states that scatter least, and the bands change within kT of the Fermi level. The rise with temperature and the value at 77 K are by Ziman's formula, which at 77 K lay 10 to 80% above the full Boltzmann equation in our tests.", "The mean free path isn't scaled to the converged plasma energy, and its convergence with the mesh for the Fermi surface wasn't checked. With an eighth of the points on the mesh for the Fermi surface, the resistivity comes out within 1%, and the wire's differs by 1%. The full mesh's density of states is within 3% of the converged one. The phonons' own mesh wasn't refined. At q = (0, 0, 0.5) and q = (0.5, 0, 0.5) in the reciprocal axes of the cell that is given, where a distortion would double the primitive cell, the phonons are merely interpolated, so an instability there could be missed."]}, "run_times": {"this_property": ["PBEsol single point, 2 runs (8 atoms): 3 s (98 k-points) and 12 s (900 k-points) on 4 vCPUs (Intel Xeon).", "PBEsol relaxation (8 atoms, 363 k-points, 6 steps): 20 s on 4 vCPUs (Intel Xeon Platinum 8375C).", "PBEsol+SOC DFPT electron–phonon coupling with its ground state, Boltzmann resistivity and Eliashberg equations (8 atoms, 432 k-points, 16-point q-mesh, 3,456-point fine k- and q-mesh): 76 min on 60 vCPUs (Intel Xeon).", "Together these used 76 vCPU-hours."]}}